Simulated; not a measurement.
{"formula": "TlInTe2", "space_group": "I4/mcm", "property": "the elastic constants, and the bulk, shear and Young's moduli, in HSE06+D3", "method": {"name": "small strains in HSE06, starting from the crystal as relaxed in HSE06+D3", "program": "dft", "run_in": "HSE06+D3", "as_run": ["The DFT code strained the relaxed crystal in HSE06+D3. Its stresses are corrected for a coarse k-mesh by runs of r²SCAN+rVV10."], "in_general": "The crystal is relaxed in HSE06, with D3 dispersion if its ground state is in HSE06+D3 or has layers, chains or molecules, and strained slightly along each independent direction, in its magnetic order. Each cell's atoms are relaxed on a coarse k-mesh, and r²SCAN's change of stress on a fine one corrects for that, except in magnetic, correlated or nearly gapless insulators. The moduli are Hill's means at 0 K. The DFT code relaxes the crystal and each strained cell's atoms, and gives the stresses. Our own scripts combine them and fit the constants."}, "notes": ["The DFT code strained the relaxed crystal in HSE06+D3. Its stresses are corrected for a coarse k-mesh by runs of r²SCAN+rVV10."], "structure": {"cell": {"a": 8.31, "c": 7.115}, "sites": [["Tl", "4a", 0, 0, 0.25], ["In", "4b", 0, 0.5, 0.25], ["Te", "8h", 0.1839, 0.6839, 0]], "relaxed_in": "HSE06+D3", "starting_structure": "a measured one from the Crystallography Open Database"}, "values": {"bulk_modulus_in_HSE06+D3_in_GPa": 29, "shear_modulus_in_HSE06+D3_in_GPa": 20, "Young's_modulus_in_HSE06+D3_in_GPa": 48}, "notes_on_the_results": {"notes": ["Elastic constants in GPa (atoms relaxed under strains of about 1%, x along a and y in the plane of a and b): C₁₁ = 47.7, C₁₂ = 17.3, C₁₃ = 17.0, C₃₃ = 70.6, C₄₄ = 20.6, C₆₆ = 19.2.", "A polycrystal, by Hill's mean: bulk modulus 29.4 GPa, shear modulus 19.5 GPa, Young's modulus 48.0 GPa, Poisson's ratio 0.23.", "Held at the hybrid's lattice and not its own, and with its atoms relaxed, r²SCAN+rVV10 gives a bulk modulus of 37.5 GPa and a shear modulus of 20.5 GPa."]}, "run_times": {"this_calculation": ["r²SCAN+rVV10 relaxation in a fixed cell for the elastic constants, 5 runs (8 atoms, 6×6×6 k-mesh): from 19 s (3 steps) to 55 s (4 steps) on 16 vCPUs, summing to 3.0 min.", "HSE06+D3 relaxation in a fixed cell for the elastic constants, 4 runs (8 atoms, 32 k-points, 4 steps): 71 s to 2.4 min each on 16 vCPUs, summing to 7.0 min.", "r²SCAN+rVV10 single point for the elastic constants, 6 runs (8 atoms): from 14 s (32 k-points) to 22 s (6×6×6 k-mesh) on 4 vCPUs (Intel Xeon), summing to 1.7 min.", "r²SCAN+rVV10 single point for the elastic constants, 2 runs (8 atoms, 6×6×6 k-mesh): 7 to 11 s each on 16 vCPUs.", "Together these used 2.9 vCPU-hours."]}}